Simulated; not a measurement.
{"material": "amorphous SiO₂/largely crystalline HfO₂ with an oxide layer of 75% Li and 25% Pr", "family": "dipole layers between amorphous silica and largely crystalline hafnia", "design": {"dopant": "Pr", "codopant": "Li", "share": 75}, "added_cations_1e14_per_cm2": {"Li": 5.44, "Pr": 1.81}, "method": "Learned potentials made this structure. NEP89 quenched the two films, and PET-MAD relaxed them, and then, with every mass set to 25 u, melted the middle of the stack at 5000 K, held it at 3200 K for 4.5 ps, cooled it to 1400 K in 9 ps and then to 100 K, and relaxed it. r²SCAN in our DFT code at 500 eV (PAW, Γ point, dipole correction) then relaxed it for up to 12 steps, towards 0.12 eV/Å. Atoms tagged 0 stayed where the potentials put them, and those tagged 2 moved as one body. The undoped stacks' and crystalline oxides' values were calculated beforehand in our DFT code, with the same PAW files. A threshold shift is the vacuum step of a blank, which is the same stack with a layer of HfO₂, less this stack's. The learned potential is poor for open 4f shells, so it melted La in place of Pr, and only the DFT relaxation tells the two apart. There Pr is trivalent, with its 4f electrons held in the core, so their levels are left out of the gap.", "check_against_measurements": "This method missed its check: for six elements, differences between mean shifts were 0.32 V off, where 0.25 was allowed and predicting no change gives 0.44. That supports a large change's direction, and not its size. The other quantities are unchecked. No measured shift was compared for Li. No measured shift was compared for Pr.", "limits": "There is no silicon channel, gate metal or fixed charge, and the layer was put at the interface by hand. The potentials have no explicit long-range electrostatics. PET-MAD's energies favour large dipoles more than r²SCAN's do, so it probably exaggerates differences between layers. The slab's free faces can set its gap. The melt's height is fixed by an assumed volume for each oxide, which the added thickness mostly repeats.", "note": "This is one small glass. Its step scatters from glass to glass by 0.6 to 1.2 V, depending on the layer, so only the mean of many is a prediction. A state's shares are as our DFT code divides it among the atoms, and another division would give other shares.", "caution": "Some of these results are doubtful; see the notes after them.", "zero_of_the_shifts": "The blank only adds HfO₂ to HfO₂, which should shift nothing, yet its vacuum step lies 0.26 ± 0.05 V from that of the stack with no layer, for an unknown cause. So the zero of these shifts is unsure by about that much, and those from the blank were mostly more negative than the measured ones.", "threshold_shift_of_all_cells_V": {"mean": -0.906, "standard_error": 0.068, "cells": 128, "mean_from_the_stack_with_no_layer": -0.641}, "r2SCAN": {"vacuum_step_hafnia_less_silica_eV": 0.036, "slab_gap_eV": 3.859, "highest_filled_state_shares": {"O": 0.94, "Si": 0.03, "Hf": 0.02, "Li": 0.01, "Pr": 0.0}, "lowest_empty_state_shares": {"O": 0.58, "Si": 0.22, "Hf": 0.02, "Li": 0.01, "Pr": 0.17}, "threshold_shift_V": -1.458, "largest_force_left_eV_per_angstrom": 0.051, "dopants": {"Li": {"effective_coordination_number": 3.18, "oxygen_bond_angstrom": 1.974, "share_of_its_oxygens_on_Si": 0.41, "share_of_its_oxygens_on_Hf": 0.82}, "Pr": {"effective_coordination_number": 4.55, "oxygen_bond_angstrom": 2.373, "share_of_its_oxygens_on_Si": 0.45, "share_of_its_oxygens_on_Hf": 0.73}}, "Si_O_Si_bridges": 42, "oxygens_on_one_Si": 12, "O_O_bonds": 0}, "structure_from_the_learned_potentials": {"cell_angstrom": [10.5, 10.5, 28.0], "elements": "O O Si O O O O O O Si Si O Si Si Si O O O Si O O O Si O O O Si Si O O Si O O O Si O Si O O Si O O O O O Si O Si O Si Si O O Si Si Si O O O O O Si O O O O Si Si O O O O Hf Hf O Hf O O Hf O Hf O O Hf Hf O Hf O Hf O O O O O O Hf O O O O O Hf O Hf O O Hf Hf O O Hf O O O O O O O O O Hf O O O O Hf O O Hf Hf Hf O O Hf O Hf Hf O O O O O Hf O Li O O O O Li Pr Li Li O Li Pr O Li", "tags": "10000100011111010100010000011110100100011101110110011100100100010010101011121212111122212122221111112211112121212221212212112212111122222222112211111111111111", "positions_angstrom": [[5.147, 4.366, 10.26], [2.27, 1.735, 8.499], [4.449, 5.534, 6.301], [8.019, 7.15, 5.308], [8.524, 3.012, 6.533], [0.67, 4.27, 10.536], [5.318, 6.712, 5.56], [0.569, 9.319, 8.749], [6.514, 10.289, 7.799], [3.067, 0.821, 9.565], [2.642, 10.203, 12.056], [5.979, 8.998, 10.01], [8.967, 2.309, 12.88], [8.899, 9.67, 14.024], [6.81, 8.898, 8.616], [9.729, 3.394, 13.757], [5.598, 1.404, 5.936], [8.364, 8.946, 9.26], [6.651, 0.181, 6.201], [6.735, 7.722, 7.506], [9.37, 0.597, 7.952], [2.956, 0.713, 13.282], [8.494, 4.187, 7.646], [1.124, 5.967, 8.424], [9.398, 8.479, 6.999], [2.342, 7.92, 7.277], [1.857, 1.486, 6.911], [9.638, 3.751, 10.335], [4.622, 0.937, 10.066], [9.408, 8.727, 12.768], [6.15, 1.512, 13.284], [7.057, 4.287, 8.346], [4.344, 5.08, 12.696], [2.818, 5.676, 6.207], [5.484, 4.293, 8.691], [9.451, 2.387, 11.27], [4.62, 2.615, 6.434], [8.17, 0.663, 5.764], [8.886, 5.684, 7.229], [5.249, 10.184, 10.935], [9.944, 6.62, 14.382], [3.367, 5.095, 15.349], [1.88, 10.378, 6.679], [4.003, 9.422, 11.645], [7.473, 9.112, 14.67], [1.275, 5.724, 10.093], [4.791, 5.529, 7.896], [3.853, 4.527, 11.259], [4.822, 2.41, 13.342], [1.972, 9.331, 7.912], [1.638, 6.504, 6.957], [8.612, 4.892, 10.798], [9.152, 0.679, 13.315], [3.52, 5.819, 13.917], [9.27, 1.555, 6.629], [6.573, 7.714, 5.886], [0.474, 6.824, 11.024], [0.367, 1.914, 6.352], [4.869, 4.063, 5.701], [2.169, 3.027, 14.058], [4.868, 2.918, 8.035], [9.285, 6.987, 6.347], [3.149, 9.836, 8.904], [7.361, 2.522, 12.94], [9.59, 3.572, 8.674], [6.321, 9.27, 5.414], [3.223, 2.382, 13.1], [9.541, 9.507, 8.255], [2.106, 0.682, 10.858], [3.066, 2.214, 6.114], [2.855, 5.562, 10.469], [0.346, 6.641, 5.956], [4.911, 2.041, 18.564], [6.257, 7.334, 14.588], [4.935, 0.752, 17.031], [3.177, 0.755, 21.154], [6.692, 1.175, 19.135], [8.427, 9.847, 20.676], [5.092, 7.87, 18.138], [6.676, 7.442, 22.689], [7.037, 5.22, 17.339], [2.027, 5.956, 13.259], [8.651, 6.932, 17.017], [8.278, 2.309, 18.446], [10.177, 6.003, 21.166], [3.173, 4.629, 22.639], [8.43, 3.338, 22.262], [6.285, 0.828, 14.712], [4.928, 8.59, 22.26], [1.528, 8.294, 14.893], [1.428, 7.119, 20.873], [4.926, 1.874, 20.869], [4.927, 7.121, 20.871], [3.175, 9.879, 22.622], [6.922, 7.036, 12.806], [8.547, 7.886, 18.762], [8.713, 4.102, 17.627], [8.242, 1.006, 16.965], [10.346, 8.824, 17.959], [2.959, 6.281, 19.046], [10.175, 7.441, 22.688], [3.177, 6.002, 21.166], [3.176, 8.7, 18.015], [2.914, 5.136, 17.27], [6.882, 6.511, 18.981], [6.97, 5.656, 15.38], [6.676, 6.005, 21.163], [1.584, 2.218, 18.38], [10.181, 2.189, 22.682], [1.501, 1.081, 16.771], [8.427, 8.593, 22.26], [5.301, 8.666, 16.227], [8.432, 4.597, 20.683], [1.431, 1.873, 20.864], [1.422, 9.845, 20.675], [3.144, 1.066, 19.093], [6.679, 9.885, 22.632], [1.204, 3.898, 17.293], [4.932, 9.846, 20.676], [10.182, 4.631, 22.64], [1.48, 7.727, 18.799], [3.177, 2.185, 22.689], [4.971, 6.108, 17.309], [6.31, 3.425, 17.928], [4.923, 4.595, 20.683], [4.926, 3.338, 22.264], [10.198, 6.561, 19.183], [6.678, 4.632, 22.634], [0.817, 7.507, 13.148], [6.647, 10.372, 16.42], [10.359, 7.698, 16.033], [9.813, 9.588, 15.36], [8.426, 7.122, 20.871], [10.179, 0.754, 21.156], [6.677, 2.192, 22.685], [1.427, 8.589, 22.26], [6.677, 0.756, 21.157], [3.18, 7.439, 22.692], [10.176, 9.883, 22.631], [8.428, 1.873, 20.869], [10.175, 1.614, 18.948], [3.481, 3.418, 18.144], [1.43, 3.338, 22.262], [1.427, 4.594, 20.68], [0.938, 4.166, 13.264], [3.131, 3.088, 11.585], [4.327, 7.203, 14.156], [1.422, 9.252, 12.317], [6.178, 0.346, 12.074], [10.352, 10.298, 11.897], [3.029, 9.958, 16.009], [10.096, 0.189, 17.018], [10.297, 5.071, 17.874], [6.924, 8.985, 18.124], [8.752, 4.969, 14.461], [8.353, 7.048, 11.243], [1.301, 6.65, 17.082], [1.122, 2.786, 15.539]]}, "structure_after_r2SCAN": {"cell_angstrom": [10.5, 10.5, 28.0], "elements": "O O Si O O O O O O Si Si O Si Si Si O O O Si O O O Si O O O Si Si O O Si O O O Si O Si O O Si O O O O O Si O Si O Si Si O O Si Si Si O O O O O Si O O O O Si Si O O O O Hf Hf O Hf O O Hf O Hf O O Hf Hf O Hf O Hf O O O O O O Hf O O O O O Hf O Hf O O Hf Hf O O Hf O O O O O O O O O Hf O O O O Hf O O Hf Hf Hf O O Hf O Hf Hf O O O O O Hf O Li O O O O Li Pr Li Li O Li Pr O Li", "tags": "10000100011111010100010000011110100100011101110110011100100100010010101011121212111122212122221111112211112121212221212212112212111122222222112211111111111111", "positions_angstrom": [[5.229, 4.339, 10.251], [2.27, 1.735, 8.499], [4.449, 5.534, 6.301], [8.019, 7.15, 5.308], [8.524, 3.012, 6.533], [0.745, 4.274, 10.501], [5.318, 6.712, 5.56], [0.569, 9.319, 8.749], [6.514, 10.289, 7.799], [3.117, 0.837, 9.539], [2.715, 10.292, 12.043], [5.979, 8.998, 9.987], [9.084, 2.343, 12.807], [9.078, 9.706, 13.897], [6.81, 8.898, 8.616], [9.876, 3.426, 13.656], [5.598, 1.404, 5.936], [8.37, 8.934, 9.254], [6.651, 0.181, 6.201], [6.735, 7.722, 7.506], [9.37, 0.597, 7.952], [3.052, 0.766, 13.288], [8.494, 4.187, 7.646], [1.124, 5.967, 8.424], [9.398, 8.479, 6.999], [2.342, 7.92, 7.277], [1.857, 1.486, 6.911], [9.7, 3.782, 10.319], [4.683, 0.944, 9.978], [9.527, 8.799, 12.595], [6.294, 1.56, 13.187], [7.057, 4.287, 8.346], [4.527, 5.163, 12.581], [2.818, 5.676, 6.207], [5.484, 4.293, 8.691], [9.543, 2.393, 11.194], [4.62, 2.615, 6.434], [8.17, 0.663, 5.764], [8.886, 5.684, 7.229], [5.316, 10.227, 10.893], [10.132, 6.679, 14.174], [3.63, 5.098, 15.162], [1.88, 10.378, 6.679], [4.075, 9.506, 11.644], [7.71, 9.123, 14.611], [1.357, 5.714, 10.062], [4.791, 5.529, 7.896], [3.939, 4.554, 11.22], [4.948, 2.431, 13.3], [1.972, 9.331, 7.912], [1.638, 6.504, 6.957], [8.707, 4.937, 10.789], [9.28, 0.725, 13.212], [3.698, 5.905, 13.784], [9.27, 1.555, 6.629], [6.573, 7.714, 5.886], [0.601, 6.857, 10.95], [0.367, 1.914, 6.352], [4.869, 4.063, 5.701], [2.286, 3.1, 14.008], [4.868, 2.918, 8.035], [9.285, 6.987, 6.347], [3.149, 9.836, 8.904], [7.484, 2.592, 12.847], [9.59, 3.572, 8.674], [6.321, 9.27, 5.414], [3.348, 2.437, 13.087], [9.541, 9.507, 8.255], [2.2, 0.79, 10.858], [3.066, 2.214, 6.114], [2.945, 5.546, 10.374], [0.346, 6.641, 5.956], [5.205, 2.092, 18.324], [6.405, 7.408, 14.486], [5.172, 0.831, 16.787], [3.492, 0.735, 20.855], [6.997, 1.143, 18.805], [8.742, 9.827, 20.376], [5.32, 7.852, 17.952], [6.991, 7.422, 22.39], [7.327, 5.236, 17.061], [2.206, 5.983, 13.118], [8.916, 6.928, 16.778], [8.58, 2.332, 18.145], [10.492, 5.983, 20.866], [3.488, 4.609, 22.34], [8.746, 3.318, 21.963], [6.502, 0.806, 14.554], [5.244, 8.57, 21.96], [1.777, 8.314, 14.71], [1.744, 7.099, 20.574], [5.241, 1.854, 20.569], [5.243, 7.101, 20.572], [3.49, 9.859, 22.323], [6.935, 7.277, 12.649], [8.817, 7.882, 18.529], [9.011, 4.106, 17.281], [8.558, 1.043, 16.666], [10.614, 8.839, 17.732], [3.33, 6.356, 18.768], [10.491, 7.421, 22.389], [3.492, 5.982, 20.866], [3.422, 8.744, 17.781], [3.158, 5.144, 17.055], [7.175, 6.477, 18.728], [7.22, 5.697, 15.11], [6.991, 5.985, 20.863], [1.887, 2.226, 18.145], [10.496, 2.169, 22.383], [1.775, 1.101, 16.539], [8.742, 8.573, 21.961], [5.521, 8.739, 16.052], [8.747, 4.577, 20.383], [1.746, 1.853, 20.564], [1.738, 9.825, 20.376], [3.453, 1.074, 18.822], [6.994, 9.865, 22.332], [1.472, 3.911, 17.083], [5.248, 9.826, 20.377], [10.497, 4.611, 22.34], [1.769, 7.765, 18.551], [3.492, 2.165, 22.39], [5.277, 6.161, 17.015], [6.622, 3.446, 17.687], [5.238, 4.575, 20.384], [5.242, 3.318, 21.964], [10.496, 6.56, 18.904], [6.993, 4.612, 22.334], [1.012, 7.549, 12.998], [6.894, 10.415, 16.31], [10.61, 7.731, 15.848], [10.088, 9.605, 15.149], [8.741, 7.102, 20.572], [10.494, 0.734, 20.856], [6.992, 2.172, 22.386], [1.742, 8.569, 21.961], [6.992, 0.736, 20.858], [3.495, 7.419, 22.392], [10.492, 9.863, 22.331], [8.744, 1.853, 20.57], [10.467, 1.615, 18.675], [3.766, 3.455, 17.933], [1.745, 3.318, 21.962], [1.742, 4.574, 20.381], [1.074, 4.22, 13.193], [3.232, 3.125, 11.568], [4.458, 7.306, 14.033], [1.484, 9.345, 12.204], [6.299, 0.426, 11.946], [10.436, 10.386, 11.755], [3.321, 9.98, 15.778], [10.4, 0.229, 16.774], [10.569, 5.097, 17.572], [7.177, 8.958, 17.922], [8.938, 5.021, 14.316], [8.504, 7.131, 11.213], [1.58, 6.663, 16.846], [1.21, 2.75, 15.42]]}, "notes_on_the_results": {"known_limit": "Where our DFT code holds a lanthanide's 4f shell in the core, it uses pslibrary's PAW files with an added f projector. That projector was set by agreement with VASP, so a repeat in VASP isn't wholly independent. "}, "run_times": ["melt and quench of 2 cells with the learned potential PET-MAD, 64 runs (158 atoms): 2,025 to 6,160 s each on 4 vCPUs (AMD EPYC, Intel Xeon).", "r²SCAN relaxation in our DFT code, 128 runs (158 atoms): 114 to 981 s each on 16 vCPUs (AMD EPYC, Intel Xeon).", "HSE06 single point in our DFT code, 4 runs (158 atoms): 711 to 928 s each on 16 vCPUs (Intel Xeon)."]}